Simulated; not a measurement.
{"formula": "TaPt3", "space_group": "Pmmn", "property": "surface energy and work function", "of": {"face": "(0 1 0)", "termination": "half a plane of TaPt, with 2 Pt at 1.39 Å beneath it as cut"}, "method": {"name": "r²SCAN on a slab", "program": "dft", "known_error": "In our r²SCAN tests, work functions were 0.2 eV too low on average and up to 0.7 (37 faces of 16 crystals), and five elements' mean surface energies within 21% of measurement; compounds' are untested."}, "notes": ["The surface stress is rough: in our test on one face of a metal, it went from 0.8 to 1.9 N/m with the mesh and the thickness.", "The cut leaves half of one plane on each side, and a face that ends in a whole plane can have very different values.", "The cut breaks 26.7 Pt–Pt (2.78 to 2.85 Å) and 26.7 Ta–Pt (2.78 to 2.84 Å) bonds per nm², for the two new faces together.", "The slab is bare and stoichiometric. A learned potential (PET-OMat) chose its cut and starting positions, from which r²SCAN relaxed it. A reconstruction may have been missed, and no other thickness was tried.", "The values leave out spin–orbit coupling."], "structure": {"origin_choice": 2, "cell": {"a": 4.583, "b": 5.56, "c": 4.895}, "sites": [["Ta", "2a", 0.25, 0.25, 0.1596], ["Pt", "2b", 0.25, 0.75, 0.158], ["Pt", "4e", 0.25, -0.0001, 0.6657]], "relaxed_in": "r²SCAN", "starting_structure": "a measured one from the Crystallography Open Database", "slab": {"atoms": 48, "thickness_A": 16.7, "surface_cell": {"a": 4.58, "b": 9.79, "gamma": 90.0}}}, "values": {"surface_energy_J_per_m2": 2.54, "work_function_eV": 4.64, "tensile_surface_stress_averaged_over_directions_N_per_m": 2.7, "outer_atoms_move_out_from_slab_middle_A": {"Ta": -0.3, "Pt": -0.04}}, "ground_state": {"method": "r²SCAN", "program": "dft", "energy_above_hull_meV_per_atom": 0, "magnetic_order": "none"}, "notes_on_the_results": {"notes": ["Another cut of this face gives 2.52 J/m², as the mean of its two sides.", "Another cut of this face gives 2.4 J/m²."]}, "run_times": {"this_property": ["The learned potential PET-OMat, screening and relaxations of candidate slabs, 3 runs (at most 112 atoms): from 17 s (1 face) to 70 s (12 faces) on 16 vCPUs, summing to 2.0 min.", "r²SCAN relaxation in a fixed cell, 5 runs (cell with vacuum): from 79 s (24 atoms, 56 k-points, 4 steps) to 18 min (48 atoms, 32 k-points, 5 steps) on 16 vCPUs (AMD EPYC), summing to 36 min.", "r²SCAN single point, 9 runs: from 14 s (8 atoms, 12×12×12 k-mesh) to 5.3 min (48 atoms, 72 k-points, cell with vacuum) on 16 vCPUs, summing to 14 min.", "Together these used 14 vCPU-hours.", "These runs were for 5 cuts of its faces together."]}}